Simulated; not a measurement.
{"formula": "Rb2TiCl5F", "space_group": "I4mm", "property": "spin–orbit splittings at the band edges", "method": {"name": "r²SCAN with spin–orbit coupling", "program": "dft", "known_error": "In our tests on 11 semiconductors with no atom heavier than tellurium, r²SCAN's split-off energies were typically 5% under the measured ones (in Carrier and Wei, arXiv:cond-mat/0403409), while its gaps are usually too narrow, and its spin splittings have had only one test against measurement (Sakano et al., arXiv:1205.3005)."}, "notes": ["The bands, and so the gap, were made self-consistent with spin–orbit coupling, with no atom moved.", "Coordinates of k are in the reciprocal axes of the conventional cell.", "The remaining notes are on the crystal's structure and ground state.", "The gap of a halide in r²SCAN+rVV10 is typically 25 to 35% too narrow, by our tests."], "structure": {"cell": {"a": 6.95, "c": 9.604}, "sites": [["Rb", "4b", 0, 0.5, 0], ["Ti", "2a", 0, 0, 0.2464], ["Cl", "2a", 0, 0, 0.4921], ["Cl", "8c", 0.2399, 0.2399, 0.2495], ["F", "2a", 0, 0, 0.0571]], "relaxed_in": "r²SCAN+rVV10", "starting_structure": "a calculated one from the Alexandria database"}, "values": {"r²SCAN_gap_without_the_coupling_eV": 2.38, "r²SCAN_gap_with_the_coupling_eV": 2.35, "valence_top_at": "Γ", "conduction_bottom_at": "zone-boundary point k = (0, 0, 1)", "valence_spin_splitting_meV": 0, "valence_spin_splitting_coefficient_α_eV_Å": "under 0.05", "conduction_spin_splitting_meV": 0, "conduction_spin_splitting_coefficient_α_eV_Å": "under 0.05"}, "ground_state": {"method": "r²SCAN+rVV10", "program": "dft", "energy_above_hull_meV_per_atom": 17, "magnetic_order": "none"}, "notes_on_the_results": {"notes": ["Without the coupling, the valence edge at Γ has three levels within 26 meV. With it, the second pair of levels there lies 31 meV lower than the first, and the third 82 meV lower. The closest fit to one threefold level has a split-off energy of 63 meV. That doesn't count as a value, since the fit misses one of the levels by 8.5 meV.", "Without the coupling, the conduction edge isn't a threefold level that lies clear of the other bands, so it gets no split-off energy.", "Spins at the valence edge: the band's two branches lie within 1 meV of each other. Near Γ they have no splitting that is linear in k, or one with a coefficient under 0.05 eV Å. The fit gives about 0.009, which is too small to be resolved here.", "Spins at the conduction edge: the band's two branches lie within 1 meV of each other. Near the zone-boundary point k = (0, 0, 1) they have no splitting that is linear in k, or one with a coefficient under 0.05 eV Å."]}, "run_times": {"this_property": ["r²SCAN single point, 2 runs (9 atoms): 5 s (75 k-points) and 9 s (192 k-points) on 4 vCPUs (AMD EPYC).", "r²SCAN single point with band energies, 2 runs (9 atoms, 75 k-points): 7 s (bands at 7 k-points) and 10 s (bands at 34 k-points) on 4 vCPUs (AMD EPYC).", "r²SCAN+SOC single point with band energies (9 atoms, 75 k-points, with a search for the band edges over many further k-points): 9 s on 16 vCPUs (AMD EPYC).", "Together these used 4.5 vCPU-minutes."]}}